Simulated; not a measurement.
{"formula": "SrSc2Se4", "space_group": "Pnma", "property": "band gap under pressure", "method": {"name": "r²SCAN+rVV10, from cells of slightly less and more volume with the shape and atoms relaxed, at 0 K", "program": "dft", "known_error": "In our tests of r²SCAN on nine mostly stiff crystals without moments, the gap's dE/d ln V was on average 1.0 eV from the measured one and its dE/dP 7 meV per GPa, though a soft crystal's error per GPa can be many times that."}, "notes": ["The remaining notes are on the crystal's structure and ground state.", "The gap in r²SCAN+rVV10 is typically 20 to 30% too narrow, by our tests."], "structure": {"cell": {"a": 12.181, "b": 3.941, "c": 14.275}, "sites": [["Sr", "4c", 0.238, 0.25, 0.1691], ["Sc", "4c", 0.0574, 0.25, 0.3901], ["Sc", "4c", 0.0819, 0.25, 0.9031], ["Se", "4c", 0.0899, 0.25, 0.5747], ["Se", "4c", 0.2969, 0.25, 0.8406], ["Se", "4c", 0.3759, 0.25, 0.5287], ["Se", "4c", 0.4709, 0.25, 0.2846]], "relaxed_in": "r²SCAN+rVV10", "starting_structure": "a calculated one from the Alexandria database"}, "values": {"gap_slope_with_pressure_meV_per_GPa": -40.0, "gap_slope_with_log_volume_eV": 2.61, "least_direct_gap_slope_with_log_volume_eV": 2.61, "hydrostatic_bulk_modulus_GPa": 65.2}, "ground_state": {"method": "r²SCAN+rVV10", "program": "dft", "energy_above_hull_meV_per_atom": 0, "band_gap_eV": 1.29, "magnetic_order": "none"}, "notes_on_the_results": {"notes": ["With 2% less and more volume (steps of 0.02 in ln V), and the shape and atoms relaxed, the pressure changes by +1.36 and −1.25 GPa, which is a bulk modulus of 65.2 GPa. Each 1% of volume changes a by 0.38%, b by 0.33% and c by 0.29%.", "The r²SCAN+rVV10 gap changes by −54 meV when squeezed and by +51 meV when stretched, so dE/d ln V is 2.61 eV and dE/dP is −40.0 meV per GPa.", "The gap stays direct, so the least direct gap has nearly the same slope."]}, "run_times": {"this_property": ["r²SCAN+rVV10 relaxation in a fixed cell, 6 runs (28 atoms, 56 k-points): from 27 s (1 step) to 71 s (3 steps) on 16 vCPUs (Intel Xeon), summing to 5.2 min.", "r²SCAN+rVV10 single point with band energies, 3 runs (28 atoms, 12 k-points, bands at 27 k-points): 19 to 28 s each on 16 vCPUs (Intel Xeon), summing to 71 s.", "Together these used 1.7 vCPU-hours."]}}